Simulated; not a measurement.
{"formula": "Cu2HgO3", "space_group": "Pmmn", "property": "magnetic ground state among collinear orders", "method": {"name": "r²SCAN", "program": "dft", "known_error": "On oxides and halides that come out as metals without a U in our tests, it told rightly whether a magnet has a net moment or is an antiferromagnet in 25 of 44, and gave moments to 32 of 38 that have no magnetic order. Its competing phases and elements may have used any of our builds. Put on one zero, their energies agreed within 0.13 meV per atom in nine of ten, but about one magnetic run in fifty ended in another state."}, "notes": ["The moments are spins alone, and a site's is that within a sphere whose radius is about 0.4 of its atom's shortest bond.", "A label such as O2 counts that element's sites, in the structure's order.", "The values with spin–orbit coupling rest on a further run, with no atom moved and the spins started along c. All the others leave it out.", "r²SCAN binds monovalent Cu in oxides too weakly against divalent Cu and the metal, by about 0.1 eV for each Cu atom in our test against measurement. So it makes Cu₂O unstable against CuO and Cu, though the real one is stable.", "Without a U, r²SCAN can turn an insulating oxide or halide with moments into a metal.", "r²SCAN can give a metal moments that are too large, or that the real one lacks, and can choose the wrong order."], "caution": "Some of these results are doubtful; see the notes after them.", "structure": {"origin_choice": 2, "cell": {"a": 3.899, "b": 9.877, "c": 3.892}, "sites": [["Cu", "4e", 0.25, 0.5858, 0.1542], ["Hg", "2a", 0.25, 0.25, 0.3085], ["O", "2b", 0.25, 0.75, 0.4141], ["O", "4e", 0.25, 0.075, 0.8808]], "relaxed_in": "r²SCAN", "starting_structure": "a calculated one from the Alexandria database"}, "values": {"magnetic_order": "antiferromagnetic", "kind_of_order_is_decided_in_this_method": true, "net_moment_μB_per_formula_unit": 0.0, "site_moments_μB": {"Cu": [0.52, -0.52], "O2": [0.08, -0.08]}, "with_spin_orbit": {"sizes_of_spin_moments_μB": {"Cu": 0.52}}, "without_it_on_the_same_k_points": {"sizes_of_spin_moments_μB": {"Cu": 0.52}}, "list_of_orders": [{"order": "the ground state's order (spins opposed in half of the Cu–Cu pairs at 2.85 Å, all at 3.24 Å, all of the bridged Cu–Cu pairs at 3.90 Å, none of the Cu–Cu pairs at 6.63 Å and half at 6.66 Å)", "energy_meV_per_magnetic_atom": -104}, {"order": "spins opposed in half of the Cu–Cu pairs at 2.85 Å, all at 3.24 Å, all of the bridged Cu–Cu pairs at 3.90 Å, all of the Cu–Cu pairs at 6.63 Å and half at 6.66 Å", "energy_meV_per_magnetic_atom": -102}, {"order": "spins opposed in half of the Cu–Cu pairs at 2.85 Å, none at 3.24 Å, all of the bridged Cu–Cu pairs at 3.90 Å, none of the Cu–Cu pairs at 6.63 Å and half at 6.66 Å", "energy_meV_per_magnetic_atom": -96}, {"order": "no moments", "energy_meV_per_magnetic_atom": 0}]}, "ground_state": {"method": "r²SCAN", "program": "dft", "energy_above_hull_meV_per_atom": 84}, "notes_on_the_results": {"notes": ["By their coarse meshes of k-points, the list's energies can be several meV off.", "Spins are opposed in half of the Cu–Cu pairs at 2.85 Å and in all at 3.24 Å. The pairs that O bridges at over 140° are Cu–O–Cu at 3.90 Å (170°), all opposed.", "This is the lowest state found from 28 collinear starts. The list's distances and energies, per Cu, are from rougher runs with fewer k-points, on one structure close to the final one. With the two compared states relaxed and with the full k-points, this state lies 98 meV per Cu below the state without moments."]}}